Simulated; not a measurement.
{"material": "amorphous Si₆₇H₂₀C₁₃ at 2.402 g/cm³", "nominal_atomic_percent": {"C": 13.0, "H": 20.0, "Si": 67.0}, "how_its_cells_were_made": "Learned potentials (NEPs) cooled 6 melts of about 115 atoms (starting temperature 2800 to 3500 K) at 6.1 to 25 K/ps, at the stated density. Of several coolings of each, the amorphous one of lowest energy was annealed by the learned potential PET-MAD. The amorphous ones were 6 from NEP89. VASP, in r²SCAN+rVV10 without spin, then relaxed each glass's atoms at 0 K. Springs hindered gas molecules from forming while it was hot. The density is an input. So fast a quench leaves far more dangling bonds than a real film has, and the composition may really crystallise or unmix.", "caution": "Some of these results are doubtful; see the notes after them.", "remarks": ["Some of these results are doubtful; see the notes after them."], "cell": "Number 1 of 6. One cell's values scatter about the glass's.", "atoms_in_the_cell": {"C": 15, "H": 24, "Si": 79}, "structure": {"method": "A learned potential's quench, last relaxed in r²SCAN+rVV10 by our DFT code.", "cubic_cell_side_angstrom": 11.876, "positions_angstrom": {"C": [[11.74, 1.42, 4.97], [7.74, 11.73, 2.23], [11.63, 8.67, 8.18], [10.42, 0.42, 1.87], [8.75, 0.75, 11.28], [0.04, 9.47, 11.15], [0.45, 2.43, 4.03], [9.11, 9.61, 0.47], [10.88, 1.72, 1.15], [9.23, 10.33, 9.27], [0.78, 10.28, 0.38], [0.36, 0.76, 8.53], [11.29, 0.66, 9.71], [10.22, 7.44, 10.48], [10.37, 11.19, 6.58]], "H": [[0.48, 11.7, 7.99], [10.32, 0.27, 7.1], [0.04, 1.53, 7.82], [11.35, 11.12, 6.1], [10.85, 1.81, 5.48], [11.75, 1.52, 0.51], [11.63, 11.76, 10.4], [0.57, 1.11, 5.74], [11.45, 0.52, 4.43], [0.78, 10.78, 5.13], [1.07, 3.16, 4.54], [1.13, 11.67, 2.64], [11.34, 6.23, 1.54], [1.29, 11.13, 11.8], [11.36, 1.59, 10.27], [0.62, 3.21, 6.54], [1.69, 0.96, 0.3], [11.21, 2.47, 1.85], [1.04, 1.98, 3.23], [11.51, 2.99, 3.56], [1.35, 1.06, 8.87], [1.01, 2.7, 9.88], [9.25, 8.79, 7.05], [8.45, 2.95, 0.99]], "Si": [[2.34, 9.47, 1.4], [1.72, 6.44, 0.06], [10.79, 7.07, 8.76], [9.08, 9.0, 4.28], [6.24, 0.79, 1.63], [4.37, 8.01, 6.75], [6.31, 8.18, 9.09], [3.65, 4.33, 10.12], [6.42, 2.58, 9.52], [5.02, 11.49, 5.6], [3.04, 0.97, 4.85], [7.06, 10.68, 6.42], [3.76, 0.32, 9.98], [9.03, 11.46, 0.87], [2.51, 6.56, 7.66], [10.1, 8.26, 1.5], [4.09, 2.31, 8.94], [9.05, 11.1, 5.27], [11.72, 5.04, 2.36], [8.91, 6.22, 1.56], [8.23, 2.93, 3.92], [1.25, 6.08, 3.87], [9.53, 4.86, 3.34], [0.49, 3.98, 10.42], [9.47, 2.36, 0.06], [2.89, 10.31, 9.0], [3.99, 2.79, 3.64], [6.83, 6.93, 7.25], [3.18, 1.01, 0.29], [5.93, 11.37, 10.11], [6.87, 7.1, 1.89], [11.63, 7.71, 11.75], [8.2, 1.95, 8.09], [2.52, 7.2, 9.89], [4.47, 6.18, 3.04], [3.19, 2.47, 6.82], [7.33, 9.04, 0.76], [6.55, 8.49, 5.58], [9.45, 0.31, 9.59], [6.17, 2.86, 2.73], [6.91, 1.16, 11.27], [5.16, 4.47, 1.43], [4.27, 8.72, 10.09], [7.28, 9.99, 2.86], [1.31, 4.25, 0.68], [5.87, 4.77, 9.39], [7.4, 10.19, 8.74], [4.24, 11.14, 1.55], [11.19, 9.2, 3.27], [6.99, 6.47, 10.45], [3.48, 10.17, 6.75], [11.81, 11.03, 2.0], [5.92, 4.83, 7.01], [1.69, 9.63, 5.38], [10.17, 9.76, 7.74], [0.62, 5.48, 8.68], [9.34, 6.59, 5.0], [7.23, 2.89, 6.12], [11.57, 4.31, 6.93], [5.42, 6.41, 0.25], [9.16, 6.05, 11.13], [0.99, 9.08, 9.55], [9.54, 3.9, 8.07], [9.03, 6.15, 7.38], [5.13, 2.01, 5.63], [5.39, 9.89, 11.77], [9.98, 9.33, 10.73], [3.16, 4.88, 4.37], [0.78, 7.98, 6.75], [6.61, 6.6, 4.12], [5.08, 10.24, 3.61], [1.51, 8.4, 3.4], [10.03, 4.01, 10.38], [3.51, 7.42, 1.16], [3.61, 4.76, 6.6], [11.59, 6.26, 5.58], [3.44, 3.32, 0.43], [9.07, 0.66, 3.31], [4.46, 8.14, 4.43]]}}, "density": {"method": "It's an input.", "g_per_cm3": 2.4}, "pressure": {"method": "The static pressure at that density, in r²SCAN+rVV10 by our DFT code.", "known_error": "It was within 1.5 GPa of VASP's in 19 films. It depends on the quench, and isn't a prediction of a deposited film's stress.", "gpa": 3.7}, "thermal_conductivity": {"method": "Calculated by the harmonic theory of Allen and Feldman, in r²SCAN+rVV10 without spin, by our plane-wave PAW DFT code. That relaxed the cell's atoms again at its volume, to 0.003 eV/Å, and found its force constants by perturbation theory, at 500 eV and the k-point (¼, ¼, ¼). They were interpolated to 4×4×4 wavevectors. The long-ranged forces of the Born charges are left out in this cell, where the filled and empty levels at that k-point, which may be a defect's, lie within 0.5 eV, and the levels there are smeared by 0.05 eV. A mode's diffusivity sums its couplings to the others by the heat flux, and we gave that sum's delta function a Gaussian's standard deviation of 1.2 meV, which is four spacings of the lower half of the modes. The modes have Bose–Einstein statistics, and the structure is frozen at every temperature. Anharmonicity, the long free paths of sound waves, any electrons' heat and a film's interfaces are left out.", "known_error": "It failed its check, and can read far too low. For 17 films of silicon nitride, silicon and carbon at room temperature, it gave a median 0.7 of the measured value, and 0.4 to 1.0 for eight in ten. It told them apart no better than one constant does. Hydrogenated silicon came out at a third of the measured value, and a bulk diamond-like carbon at under a tenth. Three carbon films read 0.8 to 1.5 at room temperature, and 0.4 to 0.9 at 100 K.", "cautions": ["Some of these results are doubtful; see the notes after them."], "at_300_k_w_per_m_k": 0.617, "along_x_y_and_z_at_300_k_w_per_m_k": [0.617, 0.608, 0.625], "by_temperature_w_per_m_k": {"100 K": 0.357, "150 K": 0.475, "200 K": 0.546, "250 K": 0.589, "300 K": 0.617, "400 K": 0.648, "500 K": 0.664, "600 K": 0.673}, "notes_on_the_results": {"cautions": ["In this cell, halving or doubling the Gaussian changes the value at 100 K by 11%."]}}, "notes_on_the_results": {"caution": ["Some or all of this glass's cells have partly unmixed, into domains about as wide as a cell. So the values can depend on the cell's size, and needn't be a uniform glass's."], "remarks": ["The cells together hold free molecules, which a real film might lose: 1 C2H6."]}, "run_times": ["r²SCAN+rVV10 relaxation, perturbation theory and Allen–Feldman sums in our DFT code (118 atoms): 1,661 s on 16 vCPUs (Intel Xeon)."]}